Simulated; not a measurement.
{"formula": "Mg5HfRh6", "space_group": "Cmmm", "property": "electric field gradients and quadrupole couplings", "method": {"name": "r²SCAN", "program": "dft", "known_error": "In our tests on 74 crystals, 83 quadrupole couplings of various elements lay typically 10% from the measured ones, and within 25% four times in five, though small ones can be far off."}, "notes": ["The gradients are for atoms at rest. Vzz is the tensor's principal value of largest size. A coupling is the size of eQVzz/h, for the isotope's tabulated quadrupole moment Q (Stone, IAEA, INDC(NDS)-0833, 2021). A site's number counts its element's sites in the structure's order.", "Spin–orbit coupling is left out, which can move the gradients at and beside Hf. In our tests it moved some heavy elements' by next to nothing, and Bi's in Bi₂Se₃ by over half."], "caution": "Some of these results are doubtful; see the notes after them.", "values": {"sites": {"Mg1": {"Vzz_1e21_V_per_m2": 0.43, "asymmetry": 0.59, "Vzz_axis": "along a", "isotope": "25Mg", "quadrupole_coupling_size_MHz": 2.06, "highest_NQR_line_MHz": 0.582}, "Mg2": {"Vzz_1e21_V_per_m2": -0.2, "asymmetry": 0.81, "Vzz_axis": "along a", "isotope": "25Mg", "quadrupole_coupling_size_MHz": 0.945, "highest_NQR_line_MHz": 0.258}, "Mg3": {"Vzz_1e21_V_per_m2": 0.11, "asymmetry": 0.11, "Vzz_axis": "along c", "isotope": "25Mg", "quadrupole_coupling_size_MHz": 0.535, "highest_NQR_line_MHz": 0.16}, "Hf": {"Vzz_1e21_V_per_m2": -0.77, "asymmetry": 0.53, "isotope": "177Hf", "quadrupole_coupling_size_MHz": 62.6, "highest_NQR_line_MHz": 13.0}, "Rh1": {"Vzz_1e21_V_per_m2": -3.82, "asymmetry": 0.31}, "Rh2": {"Vzz_1e21_V_per_m2": 3.91, "asymmetry": 0.08}}}, "structure": {"cell": {"a": 4.41, "b": 13.173, "c": 6.245}, "sites": [["Mg", "2a", 0, 0, 0], ["Mg", "4i", 0, 0.3333, 0], ["Mg", "4j", 0, 0.33, 0.5], ["Hf", "2d", 0, 0, 0.5], ["Rh", "4l", 0, 0.5, 0.2504], ["Rh", "8n", 0, 0.1654, 0.25]], "relaxed_in": "r²SCAN", "starting_structure": "a calculated one from the Alexandria database"}, "ground_state": {"method": "r²SCAN", "program": "dft", "energy_above_hull_meV_per_atom": 0, "magnetic_order": "none"}, "notes_on_the_results": {"notes": ["At Mg2, a coarser mesh of k-points changes the gradient by 9%.", "At Hf, Rh1 and Rh2, a coarser mesh of k-points may change the gradient by up to a quarter, or by 0.04 × 10²¹ V/m² where it is small.", "Where the asymmetry is near 1, Vzz's sign and axis say little."]}, "run_times": {"this_property": ["r²SCAN single point with electric field gradients (12 atoms, 1,050 k-points): 20 s on 16 vCPUs (AMD EPYC).", "r²SCAN single point with electric field gradients (12 atoms, 480 k-points): 33 s on 4 vCPUs (AMD EPYC).", "Together these used 7.5 vCPU-minutes."]}}